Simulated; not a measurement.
{"formula": "GaAl3O6", "space_group": "P-1", "property": "surface energy and band edges", "of": {"face": "(0 0 1)", "termination": "Al2O4, with GaAl at 0.86 Å beneath it as cut"}, "method": {"name": "r²SCAN on a slab, with HSE06 for the band edges that are marked so", "program": "dft", "known_error": "In our tests on ten faces, ionisation energies were on average 0.4 eV off in HSE06 and 0.8 in r²SCAN, and up to 1.1 and 1.7 too low (MgO), and seven faces' affinities 0.3 and 0.4 eV off on average, and up to 0.9 and 1.2; the surface energy is untested."}, "notes": ["The band edges are the crystal's own, and leave out the face's states in the gap.", "The cut breaks 12.0 Al–O (1.92 to 1.95 Å) bonds per nm², for the two new faces together.", "The slab is bare and stoichiometric. A learned potential (PET-OMat) chose its cut and starting positions, from which r²SCAN relaxed it, with its middle held. A reconstruction may have been missed.", "The remaining notes are on the crystal's structure and ground state.", "The gap in r²SCAN is typically 20 to 30% too narrow, by our tests."], "structure": {"cell": {"a": 5.67, "b": 5.864, "c": 6.13, "alpha": 76.17, "beta": 76.28, "gamma": 89.99}, "sites": [["Ga", "2i", 0.2041, 0.2051, 0.181], ["Al", "2i", 0.2035, 0.7043, 0.1822], ["Al", "2i", 0.3173, 0.0799, 0.6822], ["Al", "2i", 0.3179, 0.579, 0.6813], ["O", "2i", 0.1093, 0.3299, 0.6803], ["O", "2i", 0.1165, 0.8329, 0.6678], ["O", "2i", 0.2577, 0.5078, 0.003], ["O", "2i", 0.2586, 0.9907, 0.0034], ["O", "2i", 0.433, 0.6613, 0.3453], ["O", "2i", 0.4389, 0.1643, 0.3518]], "relaxed_in": "r²SCAN", "starting_structure": "an ordered model of a disordered alloy, made by putting other elements into a structure from the Materials Project or the Crystallography Open Database and relaxing it with the learned potential PET-OMat", "slab": {"atoms": 60, "thickness_A": 17.3, "surface_cell": {"a": 5.67, "b": 5.86, "gamma": 90.0}}}, "values": {"surface_energy_J_per_m2": 0.83, "ionisation_energy_eV": 7.0, "electron_affinity_eV": 2.35, "ionisation_energy_hse06_eV": 7.81, "electron_affinity_hse06_eV": 2.04, "gap_at_face_eV": 4.44, "empty_surface_states_below_conduction_bottom_eV": 0.21, "tensile_surface_stress_averaged_over_directions_N_per_m": 3.2, "outer_atoms_move_out_from_slab_middle_A": {"O": {"least": -0.05, "greatest": 0.08}, "Al": -0.11}}, "ground_state": {"method": "r²SCAN", "program": "dft", "energy_above_hull_meV_per_atom": 12, "magnetic_order": "none"}, "run_times": {"this_property": ["The learned potential PET-OMat, first guess at the structure, which DFT may not use (20 atoms): 9 s on 4 vCPUs (AMD EPYC).", "The learned potential PET-OMat, screening and relaxations of candidate slabs, 4 runs: from 1.8 min (at most 128 atoms, 1 face) to 8.6 min (at most 128 atoms, 16 faces) on 16 vCPUs (Intel Xeon), summing to 17 min.", "r²SCAN relaxation in a fixed cell, 6 runs (9 k-points, cell with vacuum): from 9 s (40 atoms, 4 steps) to 31 s (100 atoms, 5 steps) on 16 vCPUs, summing to 1.7 min.", "r²SCAN single point, 8 runs (cell with vacuum): from 6 s (40 atoms, 9 k-points) to 30 s (100 atoms, 12 k-points) on 16 vCPUs, summing to 2.0 min.", "r²SCAN single point, 4 runs: from 11 s (20 atoms, 80 k-points) to 16 s (40 atoms, 6 k-points, cell with vacuum) on 4 vCPUs (AMD EPYC), summing to 50 s.", "r²SCAN single point with band energies, 3 runs (cell with vacuum): from 35 s (60 atoms, 16 k-points, bands at 38 k-points) to 69 s (100 atoms, 12 k-points, bands at 29 k-points) on 16 vCPUs (AMD EPYC), summing to 2.4 min.", "r²SCAN single point with band energies, 2 runs (20 atoms, 36 k-points, bands at 1 k-point): 7 s each on 4 vCPUs (AMD EPYC).", "HSE06 single point with band energies (20 atoms, 36 k-points, bands at 1 k-point): 19 s on 16 vCPUs (Intel Xeon).", "HSE06 single point, 3 runs (cell with vacuum): from 4.0 min (40 atoms, 6 k-points) to 6.5 min (60 atoms, 6 k-points) on 16 vCPUs (AMD EPYC), summing to 15 min.", "Together these used 10 vCPU-hours.", "These runs were for 3 cuts of its faces together."]}}